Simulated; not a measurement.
{"material": "amorphous SiO₂/largely crystalline HfO₂ with an oxide layer of 50% Ce and 50% Te", "family": "dipole layers between amorphous silica and largely crystalline hafnia", "design": {"dopant": "Ce", "codopant": "Te", "share": 50}, "added_cations_1e14_per_cm2": {"Ce": 3.63, "Te": 3.63}, "method": "Learned potentials made this structure. NEP89 quenched the two films, and PET-MAD relaxed them, and then, with every mass set to 25 u, melted the middle of the stack at 5000 K, held it at 3200 K for 4.5 ps, cooled it to 1400 K in 9 ps and then to 100 K, and relaxed it. r²SCAN at 500 eV (PAW, Γ point, dipole correction) then relaxed it for up to 12 steps, towards 0.12 eV/Å. Atoms tagged 0 stayed where the potentials put them, and those tagged 2 moved as one body. The undoped stacks' and crystalline oxides' values were calculated beforehand in the DFT code, with the same PAW files. A threshold shift is the vacuum step of a blank, which is the same stack with a layer of HfO₂, less this stack's.", "check_against_measurements": "This method missed its check: for six elements, differences between mean shifts were 0.32 V off, where 0.25 was allowed and predicting no change gives 0.44. That supports a large change's direction, and not its size. The other quantities are unchecked. No measured shift was compared for Ce. No measured shift was compared for Te.", "limits": "There is no silicon channel, gate metal or fixed charge, and the layer was put at the interface by hand. The potentials have no explicit long-range electrostatics. PET-MAD's energies favour large dipoles more than r²SCAN's do, so it probably exaggerates differences between layers. The slab's free faces can set its gap. The melt's height is fixed by an assumed volume for each oxide, which the added thickness mostly repeats.", "note": "This is one small glass. Its step scatters from glass to glass by 0.6 to 1.2 V, depending on the layer, so only the mean of many is a prediction. A state's shares are as the DFT code divides it among the atoms, and another division would give other shares.", "zero_of_the_shifts": "The blank only adds HfO₂ to HfO₂, which should shift nothing, yet its vacuum step lies 0.26 ± 0.05 V from that of the stack with no layer, for an unknown cause. So the zero of these shifts is unsure by about that much, and those from the blank were mostly more negative than the measured ones.", "threshold_shift_of_all_cells_V": {"mean": -0.607, "standard_error": 0.07, "cells": 121, "mean_from_the_stack_with_no_layer": -0.352}, "r2SCAN": {"vacuum_step_hafnia_less_silica_eV": -1.326, "slab_gap_eV": 1.489, "highest_filled_state_shares": {"O": 0.84, "Si": 0.0, "Hf": 0.03, "Te": 0.1, "Ce": 0.04}, "lowest_empty_state_shares": {"O": 0.04, "Si": 0.0, "Hf": 0.0, "Te": 0.0, "Ce": 0.96}, "threshold_shift_V": 0.097, "largest_force_left_eV_per_angstrom": 0.041, "dopants": {"Ce": {"effective_coordination_number": 5.52, "oxygen_bond_angstrom": 2.246, "share_of_its_oxygens_on_Si": 0.2, "share_of_its_oxygens_on_Hf": 0.75}, "Te": {"effective_coordination_number": 2.95, "oxygen_bond_angstrom": 1.883, "share_of_its_oxygens_on_Si": 0.33, "share_of_its_oxygens_on_Hf": 0.67}}, "Si_O_Si_bridges": 44, "oxygens_on_one_Si": 8, "O_O_bonds": 0}, "structure_from_the_learned_potentials": {"cell_angstrom": [10.5, 10.5, 30.0], "elements": "O Si O O Si Si O O O O O Si O Si O Si O O Si O O O O Si Si O Si O Si O Si O O O Si Si O O Si O O O Si O Si O Si Si Si O O O Si Si O O O Si O O O O O O O Si O O O O O O O O O Hf Hf O O O O O O O O Hf O O O O O O O Hf O O O O O O Hf Hf O O O O Hf O Hf Hf O O O Hf Hf O O O O Hf O O O Hf O Hf O O O Hf Hf Hf O Hf O Hf O Hf Hf Hf Hf O O Hf Te O O Te O O O Te O O O Ce Ce O O Ce O Te O O O O O Ce", "tags": "100000110010011000101101101111001010101110010001001100001110001000001010212211122222122112221212211112211111122111121221112122222222221111221111111111111111111111111111", "positions_angstrom": [[8.276, 9.544, 9.745], [5.124, 1.172, 6.344], [5.323, 3.706, 8.682], [8.865, 1.651, 6.047], [7.66, 2.62, 6.566], [10.136, 1.412, 7.017], [3.521, 9.028, 15.856], [4.049, 0.499, 10.375], [8.237, 4.099, 6.313], [4.528, 6.225, 8.688], [10.219, 9.257, 11.833], [8.641, 9.618, 8.174], [7.549, 8.554, 5.322], [3.94, 2.82, 13.166], [2.617, 3.095, 12.27], [0.167, 6.698, 8.708], [8.772, 8.165, 7.472], [3.753, 8.69, 9.149], [3.017, 10.066, 9.549], [9.89, 0.076, 7.895], [8.841, 2.788, 10.42], [8.09, 6.661, 18.988], [0.75, 8.021, 7.912], [9.699, 7.744, 11.62], [0.708, 10.492, 11.462], [2.434, 0.303, 8.207], [7.167, 8.84, 10.719], [8.055, 7.866, 11.674], [2.106, 4.188, 11.118], [3.315, 4.374, 10.084], [5.025, 7.752, 8.732], [9.002, 6.321, 5.503], [6.197, 1.84, 10.412], [10.246, 2.674, 8.045], [1.024, 5.986, 13.348], [6.013, 2.256, 8.878], [7.419, 4.047, 12.111], [3.163, 4.462, 7.284], [10.29, 2.509, 9.732], [1.887, 7.226, 14.081], [6.227, 9.928, 11.506], [3.552, 1.296, 5.963], [1.809, 5.321, 6.982], [1.011, 0.774, 12.854], [9.44, 5.14, 6.532], [1.423, 5.681, 8.535], [2.34, 0.419, 6.598], [8.486, 2.736, 12.004], [8.935, 7.883, 5.863], [7.305, 10.165, 7.449], [1.901, 9.731, 10.657], [5.722, 0.082, 14.764], [4.047, 4.688, 8.676], [1.264, 8.144, 6.362], [5.156, 1.198, 7.982], [0.493, 4.634, 6.262], [6.188, 7.905, 9.839], [5.339, 0.778, 11.29], [0.183, 1.052, 10.327], [9.471, 5.82, 8.009], [0.996, 1.225, 6.192], [10.416, 8.448, 5.459], [10.154, 6.73, 12.811], [2.024, 6.709, 6.116], [6.22, 2.295, 5.854], [6.49, 9.203, 6.401], [7.465, 2.416, 8.17], [5.609, 8.139, 7.256], [10.218, 7.124, 10.192], [2.268, 9.375, 6.075], [0.859, 3.576, 10.312], [5.518, 10.246, 5.666], [4.448, 4.956, 24.628], [8.347, 4.773, 20.583], [6.932, 10.205, 22.86], [8.407, 3.206, 24.247], [9.39, 6.726, 20.56], [5.507, 8.486, 20.904], [0.283, 1.381, 21.045], [1.682, 3.202, 22.862], [4.45, 8.454, 24.625], [6.929, 3.207, 22.865], [9.654, 3.214, 22.66], [4.45, 1.455, 24.625], [6.244, 8.622, 17.021], [5.817, 4.956, 23.155], [4.407, 10.208, 22.668], [5.473, 6.498, 19.011], [6.784, 3.13, 14.782], [1.682, 6.702, 22.864], [2.008, 1.45, 24.675], [9.702, 1.458, 24.614], [5.734, 3.206, 18.967], [0.569, 4.953, 23.147], [0.882, 8.463, 16.578], [7.262, 8.457, 24.676], [2.007, 4.95, 24.677], [2.736, 6.789, 18.904], [3.951, 1.413, 17.1], [8.294, 1.532, 20.517], [7.458, 1.02, 14.709], [0.572, 8.452, 23.144], [4.404, 6.708, 22.669], [8.351, 8.535, 20.711], [0.338, 8.552, 21.05], [2.741, 3.761, 17.502], [6.975, 1.424, 18.902], [3.177, 1.611, 20.284], [5.149, 10.168, 16.55], [0.572, 1.452, 23.144], [7.263, 1.455, 24.675], [0.886, 4.732, 14.349], [3.103, 4.73, 20.322], [9.48, 10.266, 20.502], [4.434, 3.171, 20.604], [2.008, 8.454, 24.675], [9.385, 1.716, 15.273], [6.931, 6.705, 22.865], [1.685, 10.203, 22.859], [1.399, 5.129, 19.111], [10.397, 4.987, 17.559], [2.964, 9.934, 18.852], [9.701, 4.958, 24.621], [9.663, 3.101, 20.521], [9.702, 8.454, 24.616], [8.408, 6.704, 24.248], [4.402, 3.211, 22.67], [9.655, 6.707, 22.66], [7.26, 4.955, 24.678], [3.153, 3.202, 24.254], [8.408, 10.204, 24.245], [5.819, 1.455, 23.153], [9.658, 10.206, 22.66], [3.154, 10.202, 24.251], [6.827, 1.212, 16.85], [6.851, 5.033, 19.236], [3.034, 8.425, 20.877], [4.124, 6.641, 20.491], [3.154, 6.702, 24.254], [5.82, 8.456, 23.153], [4.244, 10.205, 20.503], [8.608, 2.939, 18.492], [5.589, 4.95, 21.031], [1.616, 8.465, 19.448], [4.202, 3.163, 16.518], [4.805, 4.234, 13.16], [5.597, 1.421, 21.016], [6.599, 4.609, 13.697], [0.999, 1.179, 16.599], [0.36, 5.02, 20.94], [3.369, 2.647, 14.713], [8.988, 3.979, 16.884], [0.339, 10.113, 18.916], [7.359, 4.884, 17.2], [7.818, 1.464, 12.733], [1.848, 1.383, 18.545], [9.808, 10.244, 16.655], [0.29, 6.883, 19.158], [8.3, 10.276, 18.666], [6.844, 8.423, 18.994], [8.46, 9.827, 15.249], [2.386, 7.549, 15.939], [9.811, 3.155, 12.818], [1.785, 5.53, 11.956], [5.55, 10.43, 18.89], [0.736, 3.159, 19.214], [4.808, 1.577, 12.62], [0.659, 2.413, 14.254]]}, "structure_after_r2SCAN": {"cell_angstrom": [10.5, 10.5, 30.0], "elements": "O Si O O Si Si O O O O O Si O Si O Si O O Si O O O O Si Si O Si O Si O Si O O O Si Si O O Si O O O Si O Si O Si Si Si O O O Si Si O O O Si O O O O O O O Si O O O O O O O O O Hf Hf O O O O O O O O Hf O O O O O O O Hf O O O O O O Hf Hf O O O O Hf O Hf Hf O O O Hf Hf O O O O Hf O O O Hf O Hf O O O Hf Hf Hf O Hf O Hf O Hf Hf Hf Hf O O Hf Te O O Te O O O Te O O O Ce Ce O O Ce O Te O O O O O Ce", "tags": "100000110010011000101101101111001010101110010001001100001110001000001010212211122222122112221212211112211111122111121221112122222222221111221111111111111111111111111111", "positions_angstrom": [[8.285, 9.537, 9.743], [5.124, 1.172, 6.344], [5.323, 3.706, 8.682], [8.865, 1.651, 6.047], [7.66, 2.62, 6.566], [10.136, 1.412, 7.017], [3.6, 9.038, 15.272], [4.024, 0.495, 10.375], [8.237, 4.099, 6.313], [4.528, 6.225, 8.688], [10.21, 9.23, 11.845], [8.641, 9.618, 8.174], [7.549, 8.554, 5.322], [3.997, 2.873, 13.047], [2.619, 3.1, 12.216], [0.167, 6.698, 8.708], [8.772, 8.165, 7.472], [3.753, 8.69, 9.149], [3.01, 10.058, 9.54], [9.89, 0.076, 7.895], [8.878, 2.926, 10.354], [8.31, 6.456, 18.444], [0.75, 8.021, 7.912], [9.67, 7.728, 11.608], [0.677, 10.466, 11.424], [2.434, 0.303, 8.207], [7.165, 8.834, 10.701], [8.036, 7.857, 11.664], [2.112, 4.17, 11.058], [3.35, 4.364, 10.08], [5.025, 7.752, 8.732], [9.002, 6.321, 5.503], [6.212, 1.813, 10.388], [10.246, 2.674, 8.045], [1.029, 5.978, 13.217], [6.013, 2.256, 8.878], [7.513, 4.137, 12.076], [3.163, 4.462, 7.284], [10.292, 2.504, 9.705], [1.878, 7.27, 13.848], [6.223, 9.918, 11.47], [3.552, 1.296, 5.963], [1.809, 5.321, 6.982], [1.056, 0.74, 12.799], [9.44, 5.14, 6.532], [1.423, 5.681, 8.535], [2.34, 0.419, 6.598], [8.56, 2.829, 11.935], [8.935, 7.883, 5.863], [7.305, 10.165, 7.449], [1.857, 9.715, 10.602], [5.863, -0.086, 14.366], [4.047, 4.688, 8.676], [1.264, 8.144, 6.362], [5.156, 1.198, 7.982], [0.493, 4.634, 6.262], [6.195, 7.896, 9.824], [5.34, 0.762, 11.254], [0.097, 1.038, 10.334], [9.471, 5.82, 8.009], [0.996, 1.225, 6.192], [10.416, 8.448, 5.459], [10.112, 6.681, 12.773], [2.024, 6.709, 6.116], [6.22, 2.295, 5.854], [6.49, 9.203, 6.401], [7.465, 2.416, 8.17], [5.609, 8.139, 7.256], [10.197, 7.132, 10.178], [2.268, 9.375, 6.075], [0.92, 3.517, 10.234], [5.518, 10.246, 5.666], [4.725, 4.775, 24.04], [8.56, 4.628, 20.107], [7.209, 10.024, 22.273], [8.684, 3.024, 23.66], [9.61, 6.543, 20.005], [5.758, 8.298, 20.334], [0.55, 1.203, 20.436], [1.959, 3.021, 22.274], [4.727, 8.273, 24.037], [7.206, 3.025, 22.277], [9.931, 3.033, 22.072], [4.727, 1.274, 24.038], [6.192, 8.411, 16.512], [6.094, 4.775, 22.567], [4.684, 10.026, 22.08], [5.703, 6.306, 18.46], [6.788, 3.019, 14.527], [1.959, 6.521, 22.276], [2.285, 1.269, 24.088], [9.979, 1.276, 24.026], [5.782, 3.071, 18.339], [0.846, 4.772, 22.559], [1.324, 8.194, 16.492], [7.539, 8.276, 24.088], [2.284, 4.769, 24.089], [2.972, 6.568, 18.302], [4.092, 1.33, 16.773], [8.542, 1.356, 19.993], [7.549, 0.903, 14.447], [0.849, 8.27, 22.557], [4.68, 6.526, 22.082], [8.594, 8.359, 20.119], [0.596, 8.394, 20.446], [2.92, 3.64, 17.231], [7.119, 1.254, 18.48], [3.403, 1.392, 19.836], [5.211, 10.057, 16.141], [0.849, 1.27, 22.556], [7.54, 1.273, 24.087], [1.016, 4.747, 14.242], [3.294, 4.581, 19.846], [9.71, 10.082, 19.937], [4.589, 3.019, 20.057], [2.285, 8.272, 24.088], [9.448, 1.563, 15.165], [7.208, 6.524, 22.278], [1.962, 10.022, 22.271], [1.615, 4.921, 18.552], [10.492, 4.821, 17.075], [3.184, 9.776, 18.276], [9.978, 4.777, 24.033], [9.84, 2.954, 19.977], [9.979, 8.273, 24.028], [8.685, 6.522, 23.661], [4.679, 3.03, 22.082], [9.932, 6.525, 22.072], [7.537, 4.774, 24.09], [3.43, 3.02, 23.666], [8.685, 10.023, 23.658], [6.096, 1.274, 22.566], [9.935, 10.025, 22.072], [3.431, 10.02, 23.664], [6.841, 1.1, 16.444], [7.089, 4.845, 18.704], [3.27, 8.227, 20.24], [4.352, 6.461, 19.914], [3.431, 6.52, 23.666], [6.097, 8.275, 22.566], [4.446, 9.978, 19.947], [8.572, 2.976, 18.01], [5.833, 4.734, 20.449], [1.817, 8.257, 18.781], [4.454, 3.091, 16.326], [4.862, 4.278, 12.97], [5.891, 1.304, 20.387], [6.621, 4.616, 13.638], [1.225, 1.012, 16.092], [0.593, 4.8, 20.38], [3.46, 2.699, 14.579], [9.064, 3.91, 16.347], [0.531, 9.946, 18.339], [7.457, 4.863, 16.599], [7.934, 1.483, 12.533], [2.015, 1.211, 18.14], [10.071, 10.059, 16.144], [0.516, 6.661, 18.627], [8.484, 10.159, 18.106], [7.06, 8.237, 18.399], [8.605, 9.672, 14.862], [2.744, 7.432, 15.546], [9.893, 3.182, 12.779], [1.745, 5.54, 11.812], [5.75, 10.215, 18.384], [0.821, 2.97, 18.599], [4.836, 1.604, 12.55], [0.812, 2.413, 14.15]]}, "run_times": ["melt and quench of 2 cells with the learned potential PET-MAD, 64 runs (168 atoms): 3,313 to 7,117 s each on 4 vCPUs (AMD EPYC).", "r²SCAN relaxation, 127 runs (168 atoms): 425 to 18,325 s each on 16 vCPUs (AMD EPYC, Intel Xeon).", "HSE06 single point, 4 runs (168 atoms): 764 to 3,109 s each on 16 vCPUs (AMD EPYC, Intel Xeon)."]}